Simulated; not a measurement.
{"formula": "ScFe5Al7", "space_group": "Imm2", "property": "magnetocrystalline anisotropy and orbital moments", "method": {"name": "r²SCAN with spin–orbit coupling, in the projected form, by second variation, summed by tetrahedra, without the spins' canting", "program": "dft", "known_error": "On 20 ferromagnetic metals in our tests, given their measured structures and orders, it had the measured easy direction for 16 and the anisotropy constant within a factor of two for 10, but another order can reverse its sign. r²SCAN has no unique form for spins that can tilt. On 60 random magnets with small cells, in the DFT code but with smearing, older PAW data and coarser k-meshes, the spin–orbit part in its multicollinear form, which we trust less, differed from the projected form's by a median of 21%, and had the other sign for 6."}, "notes": ["The anisotropy field is 2K/M, the magnetic hardness is √(K/μ₀M²), and the bound on the energy product is for a coercivity as large as that field.", "The anisotropy is for 0 K, and includes the dipolar energy. We haven't tested the orbital moments against measurements.", "An element's sites are numbered as they come in the structure.", "The remaining notes are on the crystal's structure and ground state.", "r²SCAN can give a metal moments that are too large, or that the real one lacks, and can choose the wrong order."], "values": {"anisotropy_constant_MJ_per_m3": 0.53, "anisotropy_energy_meV_per_magnetic_atom": 0.12, "easy_axis": "c", "hard_axis": "b", "direction_is_clear_of_the_k_point_error": true, "anisotropy_field_T": 2.0, "magnetic_hardness_parameter": 1.24, "bound_on_the_energy_product_kJ_per_m3": 85, "spin_magnetisation_T": 0.65, "orbital_moments_μB": {"spins along c": {"Sc": -0.007, "Fe1": 0.058, "Fe2": 0.056, "Al1": -0.003, "Al2": -0.003, "Al3": -0.003, "Al5": 0.0}, "spins along a": {"Sc": -0.014, "Fe1": 0.051, "Fe2": 0.051, "Al1": -0.003, "Al2": -0.002, "Al3": -0.002, "Al5": -0.002}}}, "structure": {"cell": {"a": 4.955, "b": 8.586, "c": 8.594}, "sites": [["Sc", "2a", 0, 0, 0], ["Fe", "2b", 0, 0.5, 0.2696], ["Fe", "8e", 0.2494, 0.2504, 0.7548], ["Al", "2a", 0, 0, 0.3421], ["Al", "2a", 0, 0, 0.6692], ["Al", "2b", 0, 0.5, 0.7294], ["Al", "4d", 0, 0.2954, 0.4994], ["Al", "4d", 0, 0.3395, 0.01]], "relaxed_in": "r²SCAN", "starting_structure": "a calculated one from the Alexandria database"}, "ground_state": {"method": "r²SCAN", "program": "dft", "energy_above_hull_meV_per_atom": 0, "magnetic_order": "ferromagnetic"}, "notes_on_the_results": {"notes": ["Spin–orbit coupling is added to the collinear state by second variation. In r²SCAN the spin moments within atomic spheres are Sc −0.18, Fe1 2.66, Fe2 2.16, Al1 −0.04, Al2 −0.04, Al3 −0.05, Al4 −0.05, Al5 −0.05 μB.", "The easiest direction is c. Spins along a cost 0.120 meV per magnetic atom more, and along b, the hardest, 0.135. The barrier between the first two is K = 0.53 MJ/m³, to within about 0.03 from the k-points and how they are summed.", "In meV per magnetic atom, the energy along a less that along c is made of +0.164 from spin–orbit coupling in second variation with smearing, +0.000 from removing the smearing and −0.044 from the dipolar fields between the atoms (without a sample's shape). Half the change in each element's spin–orbit energy is Sc −0.001, Fe +0.164, Al −0.002. That splits what two elements cause together equally between them, and would add up to the first part if second order were exact.", "Orbital moments are means over a site's atoms, projected on orthogonalised (Löwdin) atomic orbitals, in second variation, and positive where parallel to the atom's spin.", "The dipolar part is summed over the spin density of the run without spin–orbit coupling. It leaves out each atom's field on itself, taking an atom to be all the points that lie nearest to it. With touching spheres as the atoms, it would be −0.043 meV per magnetic atom, in place of −0.044.", "In its projected form, r²SCAN sees the spin density only along the direction that is being tested, so a tilt of the spins away from that direction has no exchange field. Symmetry lets the spins cant when they lie along some of these directions. The projected form leaves out the energy of that canting, which can exceed the whole anisotropy, and reverse its sign.", "The finest k-mesh has 2,592 points. The directions' energies are summed on it by tetrahedra, which have no smearing but converge more slowly with the k-mesh. The density, the spin and orbital moments and the elements' shares have a Gaussian smearing of 0.1 eV. The PAW data and the cutoff, of 561 eV, are the defaults of the DFT code."]}, "run_times": {"this_property": ["r²SCAN single point (13 atoms, 324 k-points, spin-polarised): 80 s on 4 vCPUs (Intel Xeon).", "NumPy and SciPy, dipolar sum over the spin density: 12 s on 4 vCPUs (Intel Xeon).", "r²SCAN single point with force-theorem magnetic anisotropy, continued from the converged state (13 atoms, 324 k-points, 2,592-point k-mesh for the non-self-consistent bands, spin-polarised): 12 min on 4 vCPUs (Intel Xeon).", "Together these used 55 vCPU-minutes."]}}